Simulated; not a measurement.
{"film": "porous organosilicate glass (SiCOH) with two methyl groups to three Si", "guest": "La", "method": "Plane-wave PAW DFT in our DFT code, at Γ, in fixed periodic cells with one added atom of the guest. Many starts were proposed by a learned potential, and r²SCAN found every structure here, with a cutoff of 330 eV, coarse grids and a held total spin. Energies are single points at those structures, with a free spin and the program's search for lower electronic states, in r²SCAN, r²SCAN+rVV10 and PBEsol at 570 eV, and in HSE06 and DD-PBE0 at 510 eV. (The cutoffs are smooth, and the program's warnings quote their upper ends, 10% higher.) Another method may prefer another site, spin or path than r²SCAN's. DD-PBE0 is PBE0 with 1/ε∞ of exact exchange, here 0.54. A full shell with a wide gap was tested for a magnetic state only in r²SCAN. There is no spin–orbit coupling, and no thermal or zero-point term. A cell's highest filled and lowest empty Kohn–Sham levels are given where they lie at the guest, shifted for its images, which can put them outside the gap.", "cells": "The film is modelled by 5 periodic cells, with no surface, which were chosen from 12 for a low energy and a wide gap. Each was built from chosen groups, with no dangling bond, by Wooten, Winer and Weaire's bond switching on our own rough springs, at a chosen 1.12 g/cm³ and around a pore about 1 nm wide, so its chemistry is assumed, and a deposited film has more defects. The learned potential PET-MAD-S 1.6 then relaxed each, with or without a brief anneal, and kept whichever of 50 or more local disturbances lowered it, and r²SCAN+rVV10 relaxed it to zero stress. This record uses 3 of them.", "check_against_measurements": "We found no measured energy of solution or charge level to check these against. Ten ions' bonds in silica, two silicate glasses and As₂Se₃ were a mean of 3.7% from those in X-ray absorption, and mostly too long, which missed our mark of 3%. The measured ions have compensating charges nearby, which these lack, and six are in a glass of another composition.", "known_errors": "Cells scatter by a median 0.14 eV, and in 10 trials another seed's first search moved the stablest energy by a mean of 0.15 eV (each about 6% of a typical one), and at worst by 0.65 eV. In cells four times as large, 9 energies at charge +1 moved by a mean of 0.02 eV (about 1%), 16 at +2 by 0.10 eV (2%), and 10 at higher charges by 0.25 eV (5%), and at worst by 0.53 eV. About a tenth of charged sites have a potential that is centred away from the guest, and can be further off. VASP's r²SCAN, at the same structures, differed from 21 energies of solution by a mean of 0.04 eV (1.5%). A search twice as hard found a site over 0.1 eV lower for 16 of 81 charges, and ended that much higher for 3. Real films have rarer and deeper sites, and other defects, than a few small cells do, and their density may differ.", "film_alone": {"atoms_in_a_cell": {"Si": 27, "C": 18, "O": 45, "H": 54}, "density_g_per_cm3": 1.29, "r²SCAN_permittivity_at_Γ_as_a_median_of_three_cells": {"static": 2.59, "optical": 1.85}, "gap_at_Γ_eV": {"r²SCAN": 6.39, "r²SCAN+rVV10": 6.26, "PBEsol": 5.65, "HSE06": 7.02, "DD-PBE0": 10.24}}, "definitions": "An energy of solution is that of moving one atom from its own crystal (fcc La, relaxed in each semilocal method on a dense mesh), or from the vacuum, to the lowest site found in a cell. Any electrons go to or from the middle of that method's gap. A real contact sets another Fermi level, and each eV higher adds the charge × 1 eV, so a negative energy needn't mean that the metal dissolves. A charge is the whole cell's, and needn't be the guest's oxidation state. Its images are corrected by Kumagai and Oba's scheme. Charges from 0 to +2 were tried. A learned potential relaxed over 100 starts in a cell, in its voids and its bonds, and at each charge r²SCAN relaxed the lowest few and some others. In cell 1 r²SCAN also started from low sites found there for Y. In cell 2 r²SCAN also started from low sites found there for Y. In cell 3 r²SCAN also started from low sites found there for Y. The guest replaces no atom, so a slow reaction with the film could end lower. A charge has values only if r²SCAN leaves no loose electron, hole or spin in the film in at least half of the cells, though the film's own bonds may take up or give a pair of electrons. A level under 0 or over the gap lies in a band. Two of the film's atoms count as bonded up to 0.33 Å over their covalent radii's sum, unless both are Si, Ge, B or P and they share two or more N, O or C neighbours. A bond is listed as broken or made only if their distance also changes by over 0.5 Å, and a metal's contacts with metals, Si or Ge aren't listed.", "stablest_charge_at_mid-gap": {"r²SCAN": "+1", "r²SCAN+rVV10": "+1", "PBEsol": "+1", "HSE06": "+1", "DD-PBE0": "+1"}, "its_mean_energy_of_solution_eV": {"from_its_crystal": {"r²SCAN": -1.29, "r²SCAN+rVV10": -1.34, "PBEsol": -1.13}, "from_the_free_atom": {"r²SCAN": -5.22, "r²SCAN+rVV10": -5.56, "PBEsol": -5.87, "HSE06": -5.47, "DD-PBE0": -5.7}}, "references'_moments_μB": {"the_free_atom": {"r²SCAN": 3.0, "r²SCAN+rVV10": 3.0, "PBEsol": 1.0, "HSE06": 1.0, "DD-PBE0": 3.0}}, "mean_charge_levels_over_the_valence_edge_eV": {"r²SCAN": {"+2/+1": 1.05, "+1/0": 5.2}, "r²SCAN+rVV10": {"+2/+1": 1.14, "+1/0": 5.16}, "PBEsol": {"+2/+1": 0.6, "+1/0": 4.95}, "HSE06": {"+2/+1": 1.65, "+1/0": 5.99}, "DD-PBE0": {"+2/+1": 4.11, "+1/0": 8.14}}, "methods_agree_on": {"the_stablest_charge": true, "the_sign_from_its_crystal": true, "the_sign_from_the_free_atom": true}, "by_charge": {"0": {"mean_from_its_crystal_eV": {"r²SCAN": 0.72, "r²SCAN+rVV10": 0.68, "PBEsol": 1.0}, "mean_from_the_free_atom_eV": {"r²SCAN": -3.21, "r²SCAN+rVV10": -3.53, "PBEsol": -3.74, "HSE06": -2.99, "DD-PBE0": -2.67}, "r²SCAN_lowest_sites": {"cell 1": {"from_its_crystal_eV": 0.64, "film's_bonds_changed": {"broken": {"Si–O": 2, "C–H": 1}, "made": {"Si–C": 1, "Si–H": 1}}, "neighbours_Å": "O 2.18, O 2.19, O 2.82, O 3.06", "guest's_Bader_charge_e": 1.64, "cell's_moment_μB": 1.0, "guest's_Hirshfeld_moment_μB": 0.71, "highest_filled_level": {"over_the_film's_valence_edge_eV": 5.34, "share_on_the_guest": 0.53}, "atoms_within_3.6_Å_of_the_guest_xyz": "O 0.27 -0.71 -2.04; O 1.79 1.26 0.02; O -0.85 -0.66 2.61; O -2.80 -0.69 1.00; O 1.69 -0.96 2.90"}, "cell 2": {"from_its_crystal_eV": 0.87, "film's_bonds_changed": {"broken": {"Si–O": 2}}, "neighbours_Å": "O 2.17, O 2.26, O 2.47, O 2.50, O 2.71, O 2.79", "guest's_Bader_charge_e": 2.22, "cell's_moment_μB": 1.0, "guest's_Hirshfeld_moment_μB": 0.03, "highest_filled_level": {"over_the_film's_valence_edge_eV": 4.6, "share_on_the_guest": 0.01}, "lowest_empty_level": {"over_the_film's_valence_edge_eV": 6.0, "share_on_the_guest": 0.74}, "atoms_within_3.6_Å_of_the_guest_xyz": "O 0.29 -2.13 -0.32; O -1.57 0.98 -1.30; O 0.02 -0.39 2.44; O 1.48 1.42 1.42; O 2.53 0.66 -0.74; O -2.69 -0.76 0.14; Si -2.99 0.31 -1.08; Si 2.64 1.90 0.38; Si 1.05 0.98 3.10"}, "cell 3": {"from_its_crystal_eV": 0.65, "film's_bonds_changed": {"broken": {"Si–O": 3, "C–H": 2}, "made": {"Si–C": 1, "Si–H": 1, "Si–O": 1, "C–H": 1}}, "neighbours_Å": "O 2.21, O 2.22, O 2.65, O 2.69", "guest's_Bader_charge_e": 1.67, "cell's_moment_μB": 1.0, "guest's_Hirshfeld_moment_μB": 0.62, "highest_filled_level": {"over_the_film's_valence_edge_eV": 5.24, "share_on_the_guest": 0.47}, "atoms_within_3.6_Å_of_the_guest_xyz": "O -2.07 0.59 0.47; O 1.33 -1.77 0.14; O 1.57 2.02 0.69; O 0.61 2.09 -1.58; H -0.88 1.76 2.63; Si 1.79 2.84 -0.73; H -0.45 -2.09 2.82; Si -0.22 1.89 -3.00; H 0.45 -0.42 -3.51; Si 1.51 2.26 2.32; O -1.77 1.68 -2.62"}}}, "+1": {"mean_from_its_crystal_eV": {"r²SCAN": -1.29, "r²SCAN+rVV10": -1.34, "PBEsol": -1.13}, "mean_from_the_free_atom_eV": {"r²SCAN": -5.22, "r²SCAN+rVV10": -5.56, "PBEsol": -5.87, "HSE06": -5.47, "DD-PBE0": -5.7}, "r²SCAN_lowest_sites": {"cell 1": {"from_its_crystal_eV": -1.5, "charge_correction_in_that_eV": 0.52, "film's_bonds_changed": {"broken": {"Si–O": 2, "C–H": 1}, "made": {"Si–C": 1, "Si–H": 1}}, "neighbours_Å": "O 2.13, O 2.15, O 2.71, O 2.86, O 2.94, O 2.95, O 3.04", "guest's_Bader_charge_e": 2.23, "cell's_moment_μB": 0, "lowest_empty_level": {"over_the_film's_valence_edge_eV": 4.73, "share_on_the_guest": 0.93}, "atoms_within_3.6_Å_of_the_guest_xyz": "O -0.51 0.00 -2.07; O 1.14 1.82 -0.01; O 1.99 -1.53 1.02; O -1.63 0.08 2.35; O -0.67 -2.86 0.06; O 2.32 -1.18 -1.40; O 0.83 -0.24 2.92; Si 1.51 -1.68 2.57; Si -0.05 0.42 -3.56"}, "cell 2": {"from_its_crystal_eV": -1.05, "charge_correction_in_that_eV": 0.6, "film's_bonds_changed": {"broken": {"Si–O": 3, "Si–C": 1, "C–H": 1}, "made": {"Si–Si": 1, "Si–C": 1, "Si–O": 1, "C–H": 1}}, "neighbours_Å": "O 2.15, O 2.18, O 2.63, O 2.72, O 2.72, H 2.83, O 3.02", "cell's_moment_μB": 0, "lowest_empty_level": {"over_the_film's_valence_edge_eV": 4.45, "share_on_the_guest": 0.91}, "atoms_within_3.6_Å_of_the_guest_xyz": "O -0.94 1.81 0.68; O -0.85 -1.73 1.03; O -1.33 -0.16 -2.26; O 2.24 -1.31 0.81; O 1.01 0.89 -2.37; H 0.05 0.01 2.83; O 1.20 -2.50 -1.19; H 1.43 1.10 2.45; C 1.13 0.17 2.95; Si -0.24 0.46 -3.39; Si 2.17 -1.28 2.48; Si 2.62 -2.39 -0.38; Si -1.56 -3.15 0.78"}, "cell 3": {"from_its_crystal_eV": -1.32, "charge_correction_in_that_eV": 0.53, "film's_bonds_changed": {"broken": {"Si–O": 3, "C–H": 2}, "made": {"Si–C": 1, "Si–H": 1, "Si–O": 1, "C–H": 1}}, "neighbours_Å": "O 2.14, O 2.18, O 2.72, O 2.72, O 2.73, O 2.73", "guest's_Bader_charge_e": 2.22, "cell's_moment_μB": 0, "lowest_empty_level": {"over_the_film's_valence_edge_eV": 4.47, "share_on_the_guest": 0.89}, "atoms_within_3.6_Å_of_the_guest_xyz": "O -2.03 0.25 0.63; O 0.90 -1.99 -0.09; O 1.01 2.44 0.65; O 1.03 1.82 -1.75; O 1.66 0.50 2.11; O -1.19 0.75 -2.34; H -1.01 1.47 2.78; Si 1.28 2.11 2.24; Si 0.15 1.36 -3.07; Si 1.64 3.00 -0.77; H 1.30 -0.80 -3.19; Si 1.96 -2.89 0.74; Si -3.57 0.24 0.13"}}}, "+2": {"mean_from_its_crystal_eV": {"r²SCAN": 0.85, "r²SCAN+rVV10": 0.64, "PBEsol": 1.1}, "mean_from_the_free_atom_eV": {"r²SCAN": -3.07, "r²SCAN+rVV10": -3.57, "PBEsol": -3.64, "HSE06": -3.61, "DD-PBE0": -4.69}, "r²SCAN_lowest_sites": {"cell 1": {"from_its_crystal_eV": 0.53, "charge_correction_in_that_eV": 2.18, "film's_bonds_changed": "none", "neighbours_Å": "O 2.55, O 2.58, O 2.59, O 2.69, O 2.77, H 2.77, H 2.89, O 3.14", "guest's_Bader_charge_e": 1.71, "cell's_moment_μB": 1.0, "guest's_Hirshfeld_moment_μB": 0.76, "highest_filled_level": {"over_the_film's_valence_edge_eV": 1.84, "share_on_the_guest": 0.63}, "lowest_empty_level": {"over_the_film's_valence_edge_eV": 2.48, "share_on_the_guest": 0.94}, "atoms_within_3.6_Å_of_the_guest_xyz": "O 2.13 0.96 -1.01; O 0.58 -2.44 0.62; O -1.23 -2.02 -1.04; O -1.84 0.90 1.76; O -2.74 -0.13 -0.34; H -0.36 2.65 -0.74; H 0.41 2.71 0.91; C 0.49 3.02 -0.14; O 2.18 -1.42 -1.76; Si -0.24 -3.27 -0.59; Si -2.82 -1.55 -1.19; Si -3.27 0.82 0.91; Si 2.13 2.63 -0.91"}, "cell 2": {"from_its_crystal_eV": 0.73, "charge_correction_in_that_eV": 2.05, "film's_bonds_changed": "none", "neighbours_Å": "O 2.57, O 2.59, O 2.64, O 2.64, O 2.65, O 2.71, O 2.76", "guest's_Bader_charge_e": 1.66, "cell's_moment_μB": 1.0, "guest's_Hirshfeld_moment_μB": 0.71, "highest_filled_level": {"over_the_film's_valence_edge_eV": 1.78, "share_on_the_guest": 0.58}, "lowest_empty_level": {"over_the_film's_valence_edge_eV": 2.43, "share_on_the_guest": 0.95}, "atoms_within_3.6_Å_of_the_guest_xyz": "O 2.07 -1.15 -0.98; O 0.97 2.39 -0.27; O -1.47 2.06 -0.74; O 2.47 0.64 0.68; O -1.86 -1.88 0.18; O -2.54 0.47 0.82; O -0.09 -2.32 -1.50; H -1.93 -0.08 -2.35; Si -1.73 -2.37 -1.40; Si 2.23 2.27 0.79; Si -2.88 -1.09 1.24; Si -0.27 3.15 -1.08; Si 1.45 -2.22 -2.10; Si 3.36 -0.33 -0.33; Si -2.90 1.91 0.09"}, "cell 3": {"from_its_crystal_eV": 1.3, "charge_correction_in_that_eV": 2.12, "film's_bonds_changed": "none", "neighbours_Å": "O 2.52, O 2.56, O 2.63, O 2.67, O 2.73, O 2.81, O 2.85", "guest's_Bader_charge_e": 1.66, "cell's_moment_μB": 1.0, "guest's_Hirshfeld_moment_μB": 0.78, "highest_filled_level": {"over_the_film's_valence_edge_eV": 1.85, "share_on_the_guest": 0.64}, "lowest_empty_level": {"over_the_film's_valence_edge_eV": 2.43, "share_on_the_guest": 0.93}, "atoms_within_3.6_Å_of_the_guest_xyz": "O 2.10 0.91 1.04; O -0.76 1.55 -1.89; O -2.09 1.58 0.25; O -1.02 0.70 2.37; O 1.66 1.78 -1.25; O -1.21 -1.77 1.81; O 1.00 -0.80 2.55; Si -0.59 -0.78 2.94; H 0.88 -0.66 -3.01; Si 0.73 1.78 -2.59; Si -2.05 1.89 1.88; Si -2.05 2.38 -1.22; Si 2.61 2.16 0.04; Si 2.34 0.16 2.52"}}}}, "doubts": ["The cells are too small for a higher charge, which may be stabler."], "run_times": ["the guest's starting places, by geometry alone, 3 runs: 17 s each on 4 vCPUs (AMD EPYC).", "relaxations with a learned potential, and not DFT, 18 runs (145 atoms): 7 to 40 s each on one shared H100.", "relaxations at each charge, in r²SCAN at the searches' cutoff, in our DFT code, 3 runs (145 atoms): 123 to 142 s each on one H200.", "relaxations at each charge, in r²SCAN at the searches' cutoff, in our DFT code, 12 runs (145 atoms): 90 to 1,069 s each on 4 vCPUs (AMD EPYC, AMD EPYC 9755).", "relaxations of the film with the guest taken out, in r²SCAN at the searches' cutoff, in our DFT code, 9 runs (144 atoms): 568 to 1,579 s each on 4 vCPUs (AMD EPYC 9755).", "single points in r²SCAN, with the search for lower states, in our DFT code, 9 runs (144 atoms): 82 to 491 s each on 8 vCPUs (AMD EPYC 9755).", "single points in r²SCAN, then r²SCAN+rVV10, then PBEsol, with the search for lower states, in our DFT code, 12 runs (144 to 145 atoms): 53 to 449 s each on 8 vCPUs (AMD EPYC, AMD EPYC 9755).", "single points in HSE06, then DD-PBE0, with the search for lower states, in our DFT code, 3 runs (144 atoms): 16 to 21 s each on one H200.", "single points in HSE06, then DD-PBE0, with the search for lower states, in our DFT code, 9 runs (145 atoms): 28 to 50 s each on one H100.", "the free atom in r²SCAN, in our DFT code (1 atoms): 119 s on 8 vCPUs (AMD EPYC).", "the free atom in r²SCAN+rVV10, in our DFT code (1 atoms): 150 s on 8 vCPUs (AMD EPYC).", "the free atom in PBEsol, in our DFT code (1 atoms): 238 s on 8 vCPUs (AMD EPYC).", "the free atom in HSE06, in our DFT code (1 atoms): 66 s on 8 vCPUs (AMD EPYC).", "the free atom in DD-PBE0, in our DFT code (1 atoms): 1,371 s on 8 vCPUs (Intel Xeon).", "the guest's own crystal, relaxed in r²SCAN, in our DFT code (1 atoms): 37 s on 8 vCPUs (AMD EPYC).", "the guest's own crystal, relaxed in r²SCAN+rVV10, in our DFT code (1 atoms): 22 s on 8 vCPUs (AMD EPYC).", "the guest's own crystal, relaxed in PBEsol, in our DFT code (1 atoms): 11 s on 8 vCPUs (AMD EPYC)."]}